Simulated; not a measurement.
{"formula": "Am3CmV4O16", "space_group": "C222", "property": "band gap", "method": {"name": "HSE06, without phonons or spin–orbit coupling", "program": "our DFT code", "known_error": "We have no test on such magnets, and in our tests on four magnetic dioxides of actinides HSE06 missed the measured gap by 0.3 eV on average."}, "notes": ["Whether the gap is direct is left open, since the calculated cell is nearly 2 copies of a smaller one, whose bands it folds together.", "With americium this gap may depend on the code: in our one test, of its diiodide, VASP's was 0.4 eV narrower than our DFT code's.", "HSE06 with spin–orbit coupling isn't set up here for magnets.", "Spin–orbit coupling, which is left out, splits a partly filled f shell, and may change this gap markedly.", "The remaining notes are on the crystal's structure and ground state.", "Nearly all the compounds of Am and Cm from which the hull is built are copies of like elements' compounds, so a missing competing phase is likelier than usual.", "A partly filled 5f shell has several states in r²SCAN, and a calculation can end in one that is up to 0.1 eV per atom above the lowest, with another gap and another ranking of the magnetic orders. In our tests against measurement, r²SCAN bound trivalent americium too weakly, by about 0.8 eV for each Am atom, and tetravalent by 0.4. So it can make americium divalent where it really isn't.", "The ground state's moments on americium are the spins alone, without the orbital moments that spin–orbit coupling brings. In trivalent americium, the usual kind, the orbital moment cancels the spin, so americium may really have no moment.", "r²SCAN puts the filled 5f levels of americium too high and the empty ones too low, so the real gap may be much wider than r²SCAN's, as it was by 1.5 to 2 eV in our tests of three dioxides.", "The ground state's two gaps alone don't show whether spin–orbit coupling has inverted the bands.", "r²SCAN can choose the wrong magnetic order, or give one to a crystal that really has none."], "structure": {"cell": {"a": 6.418, "b": 10.306, "c": 10.36}, "sites": [["Am", "2a", 0, 0, 0], ["Am", "4k", 0.25, 0.25, 0.25], ["Cm", "2c", 0.5, 0, 0.5], ["V", "2b", 0, 0.5, 0], ["V", "2d", 0, 0, 0.5], ["V", "4k", 0.25, 0.25, 0.7502], ["O", "8l", 0.0816, 0.3419, 0.6605], ["O", "8l", 0.0797, 0.1592, 0.8399], ["O", "8l", 0.1698, 0.4098, 0.0907], ["O", "8l", 0.1697, 0.0911, 0.4102]], "relaxed_in": "r²SCAN", "starting_structure": "a guess, made by putting other elements into another crystal's structure, with its cell estimated from like compounds, by learned potentials and a fit to DFT's volumes"}, "values": {"band_gap_eV": 3.09, "gap_type": null, "least_direct_gap_eV": null, "band_gap_with_spin_orbit_eV": null}, "ground_state": {"method": "r²SCAN", "program": "our DFT code", "energy_above_hull_meV_per_atom": 0, "band_gap_eV": 0.62, "band_gap_with_spin_orbit_eV": 0.36, "magnetic_order": "ferrimagnetic"}, "run_times": {"this_property": ["Our DFT code, HSE06 single point with band energies, 2 runs (24 atoms, 24 k-points, bands at 2 k-points, spin-polarised): 5.5 to 7.7 min each on 16 vCPUs (Intel Xeon).", "Our DFT code, PBEsol+U single point, 2 runs (24 atoms, 12 k-points, spin-polarised): 42 to 92 s each on 4 vCPUs (Intel Xeon).", "Our DFT code, PBEsol+U search for the lowest filling of the orbitals (24 atoms, 12 k-points, spin-polarised, light settings): 3.2 min on 4 vCPUs (Intel Xeon).", "Together these used 3.9 vCPU-hours."]}}